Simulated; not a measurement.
{"formula": "C10H20O7", "space_group": "P-1", "property": "electric field gradients and quadrupole couplings", "method": {"name": "r²SCAN+rVV10", "program": "dft", "known_error": "In our tests on 74 crystals, 83 quadrupole couplings of various elements lay typically 10% from the measured ones, and within 25% four times in five, though small ones can be far off."}, "notes": ["The gradients are for atoms at rest. Vzz is the tensor's principal value of largest size. A coupling is the size of eQVzz/h, for the isotope's tabulated quadrupole moment Q (Stone, IAEA, INDC(NDS)-0833, 2021). A site's number counts its element's sites in the structure's order.", "Our tests had no ²H. Where water or a CH₃, NH₃ or NH₄ group turns, a measured coupling is an average, and can be far smaller.", "The remaining notes are on the crystal's structure and ground state.", "In a crystal of molecules, the gap in r²SCAN+rVV10 was typically 35 to 45% narrower than by G₀W₀ in our tests."], "caution": "Some of these results are doubtful; see the notes after them.", "structure": {"cell": {"a": 6.463, "b": 8.888, "c": 10.468, "alpha": 72.44, "beta": 81.74, "gamma": 69.1}, "sites": [["C", "2i", 0.0317, 0.204, 0.0127], ["C", "2i", 0.0528, 0.0191, 0.0531], ["C", "2i", 0.1848, 0.2957, 0.4476], ["C", "2i", 0.1866, 0.1176, 0.4729], ["C", "2i", 0.2091, 0.6813, 0.0087], ["C", "2i", 0.293, 0.9051, 0.0716], ["C", "2i", 0.3181, 0.7203, 0.1096], ["C", "2i", 0.3533, 0.3058, 0.5311], ["C", "2i", 0.4163, 0.8178, 0.4839], ["C", "2i", 0.4177, 0.9963, 0.4543], ["H", "2i", 0.0193, 0.3742, 0.4743], ["H", "2i", 0.0396, 0.5909, 0.7482], ["H", "2i", 0.1007, 0.2293, 0.0906], ["H", "2i", 0.0758, 0.1157, 0.4041], ["H", "2i", 0.0874, 0.7495, 0.253], ["H", "2i", 0.1307, 0.2318, 0.9203], ["H", "2i", 0.1226, 0.076, 0.5749], ["H", "2i", 0.1928, 0.9228, 0.8162], ["H", "2i", 0.217, 0.5501, 0.0454], ["H", "2i", 0.2385, 0.4707, 0.2866], ["H", "2i", 0.2513, 0.4446, 0.7326], ["H", "2i", 0.3049, 0.6434, 0.8322], ["H", "2i", 0.3208, 0.1599, 0.7093], ["H", "2i", 0.3065, 0.8139, 0.4155], ["H", "2i", 0.3619, 0.9313, 0.1488], ["H", "2i", 0.3506, 0.7783, 0.586], ["H", "2i", 0.3886, 0.9327, 0.978], ["H", "2i", 0.3598, 0.4335, 0.4985], ["H", "2i", 0.4396, 0.1617, 0.2807], ["H", "2i", 0.4935, 0.6453, 0.1097], ["O", "2i", 0.0619, 0.0209, 0.8192], ["O", "2i", 0.2005, 0.5517, 0.755], ["O", "2i", 0.2311, 0.6661, 0.2434], ["O", "2i", 0.2336, 0.3551, 0.3071], ["O", "2i", 0.2717, 0.2803, 0.6681], ["O", "2i", 0.3416, 0.7033, 0.8866], ["O", "2i", 0.4966, 0.0403, 0.3165]], "relaxed_in": "r²SCAN+rVV10", "starting_structure": "a measured one from the Crystallography Open Database"}, "values": {"sites": {"C1": {"Vzz_1e21_V_per_m2": -0.46, "asymmetry": 0.48}, "C2": {"Vzz_1e21_V_per_m2": 3.64, "asymmetry": 0.04}, "C3": {"Vzz_1e21_V_per_m2": 3.78, "asymmetry": 0.06}, "C4": {"Vzz_1e21_V_per_m2": -0.66, "asymmetry": 0.4}, "C5": {"Vzz_1e21_V_per_m2": 3.57, "asymmetry": 0.14}, "C6": {"Vzz_1e21_V_per_m2": -0.55, "asymmetry": 0.51}, "C7": {"Vzz_1e21_V_per_m2": 4.05, "asymmetry": 0.2}, "C8": {"Vzz_1e21_V_per_m2": 3.78, "asymmetry": 0.12}, "C9": {"Vzz_1e21_V_per_m2": -0.69, "asymmetry": 0.49}, "C10": {"Vzz_1e21_V_per_m2": 3.72, "asymmetry": 0.03}, "H1": {"Vzz_1e21_V_per_m2": 2.6, "asymmetry": 0.05, "isotope": "2H", "quadrupole_coupling_size_MHz": 0.179, "highest_NQR_line_MHz": 0.137}, "H2": {"Vzz_1e21_V_per_m2": 3.52, "asymmetry": 0.13, "isotope": "2H", "quadrupole_coupling_size_MHz": 0.243, "highest_NQR_line_MHz": 0.19}, "H3": {"Vzz_1e21_V_per_m2": 2.71, "asymmetry": 0.03, "isotope": "2H", "quadrupole_coupling_size_MHz": 0.187, "highest_NQR_line_MHz": 0.142}, "H4": {"Vzz_1e21_V_per_m2": 2.72, "asymmetry": 0.03, "isotope": "2H", "quadrupole_coupling_size_MHz": 0.188, "highest_NQR_line_MHz": 0.142}, "H5": {"Vzz_1e21_V_per_m2": 3.66, "asymmetry": 0.15, "isotope": "2H", "quadrupole_coupling_size_MHz": 0.253, "highest_NQR_line_MHz": 0.199}, "H6": {"Vzz_1e21_V_per_m2": 2.75, "asymmetry": 0.02, "isotope": "2H", "quadrupole_coupling_size_MHz": 0.19, "highest_NQR_line_MHz": 0.144}, "H7": {"Vzz_1e21_V_per_m2": 2.7, "asymmetry": 0.03, "isotope": "2H", "quadrupole_coupling_size_MHz": 0.187, "highest_NQR_line_MHz": 0.141}, "H8": {"Vzz_1e21_V_per_m2": 3.41, "asymmetry": 0.15, "isotope": "2H", "quadrupole_coupling_size_MHz": 0.236, "highest_NQR_line_MHz": 0.186}, "H9": {"Vzz_1e21_V_per_m2": 2.59, "asymmetry": 0.06, "isotope": "2H", "quadrupole_coupling_size_MHz": 0.179, "highest_NQR_line_MHz": 0.137}, "H10": {"Vzz_1e21_V_per_m2": 2.75, "asymmetry": 0.17, "isotope": "2H", "quadrupole_coupling_size_MHz": 0.19, "highest_NQR_line_MHz": 0.151}, "H11": {"Vzz_1e21_V_per_m2": 3.47, "asymmetry": 0.12, "isotope": "2H", "quadrupole_coupling_size_MHz": 0.24, "highest_NQR_line_MHz": 0.187}, "H12": {"Vzz_1e21_V_per_m2": 3.02, "asymmetry": 0.15, "isotope": "2H", "quadrupole_coupling_size_MHz": 0.209, "highest_NQR_line_MHz": 0.164}, "H13": {"Vzz_1e21_V_per_m2": 3.59, "asymmetry": 0.16, "isotope": "2H", "quadrupole_coupling_size_MHz": 0.248, "highest_NQR_line_MHz": 0.196}, "H14": {"Vzz_1e21_V_per_m2": 2.7, "asymmetry": 0.03, "isotope": "2H", "quadrupole_coupling_size_MHz": 0.187, "highest_NQR_line_MHz": 0.141}, "H15": {"Vzz_1e21_V_per_m2": 2.68, "asymmetry": 0.03, "isotope": "2H", "quadrupole_coupling_size_MHz": 0.185, "highest_NQR_line_MHz": 0.14}, "H16": {"Vzz_1e21_V_per_m2": 2.72, "asymmetry": 0.03, "isotope": "2H", "quadrupole_coupling_size_MHz": 0.188, "highest_NQR_line_MHz": 0.142}, "H17": {"Vzz_1e21_V_per_m2": 2.75, "asymmetry": 0.02, "isotope": "2H", "quadrupole_coupling_size_MHz": 0.19, "highest_NQR_line_MHz": 0.143}, "H18": {"Vzz_1e21_V_per_m2": 2.6, "asymmetry": 0.05, "isotope": "2H", "quadrupole_coupling_size_MHz": 0.18, "highest_NQR_line_MHz": 0.137}, "H19": {"Vzz_1e21_V_per_m2": 3.55, "asymmetry": 0.15, "isotope": "2H", "quadrupole_coupling_size_MHz": 0.245, "highest_NQR_line_MHz": 0.193}, "H20": {"Vzz_1e21_V_per_m2": 2.65, "asymmetry": 0.06, "isotope": "2H", "quadrupole_coupling_size_MHz": 0.183, "highest_NQR_line_MHz": 0.14}, "O1": {"Vzz_1e21_V_per_m2": -15.9, "asymmetry": 0.93, "Vzz_axis": "at 90° to the line to its nearest atom, an H", "isotope": "17O", "quadrupole_coupling_size_MHz": 9.85, "highest_NQR_line_MHz": 2.64}, "O2": {"Vzz_1e21_V_per_m2": -13.8, "asymmetry": 0.75, "Vzz_axis": "at 89° to the line to its nearest atom, an H", "isotope": "17O", "quadrupole_coupling_size_MHz": 8.57, "highest_NQR_line_MHz": 2.36}, "O3": {"Vzz_1e21_V_per_m2": -16.1, "asymmetry": 0.88, "Vzz_axis": "at 88° to the line to its nearest atom, an H", "isotope": "17O", "quadrupole_coupling_size_MHz": 9.95, "highest_NQR_line_MHz": 2.68}, "O4": {"Vzz_1e21_V_per_m2": 14.7, "asymmetry": 0.92, "Vzz_axis": "at 50° to the line to its nearest atom, an H", "isotope": "17O", "quadrupole_coupling_size_MHz": 9.09, "highest_NQR_line_MHz": 2.44}, "O5": {"Vzz_1e21_V_per_m2": -16.2, "asymmetry": 0.91, "Vzz_axis": "at 88° to the line to its nearest atom, an H", "isotope": "17O", "quadrupole_coupling_size_MHz": 10.0, "highest_NQR_line_MHz": 2.69}, "O6": {"Vzz_1e21_V_per_m2": 15.2, "asymmetry": 0.99, "isotope": "17O", "quadrupole_coupling_size_MHz": 9.42, "highest_NQR_line_MHz": 2.49}, "O7": {"Vzz_1e21_V_per_m2": -16.3, "asymmetry": 0.93, "Vzz_axis": "at 90° to the line to its nearest atom, an H", "isotope": "17O", "quadrupole_coupling_size_MHz": 10.1, "highest_NQR_line_MHz": 2.7}}}, "ground_state": {"method": "r²SCAN+rVV10", "program": "dft", "energy_above_hull_meV_per_atom": 135, "magnetic_order": "none"}, "notes_on_the_results": {"notes": ["By Löwdin's projections, O3's p orbital along the axis of Vzz holds 1.90 electrons, and the two across it 1.50 each on average; O5's p orbital along the axis of Vzz holds 1.91 electrons, and the two across it 1.50 each on average; O7's p orbital along the axis of Vzz holds 1.92 electrons, and the two across it 1.50 each on average. These counts move charge from anions to cations, so they compare only between sites with like neighbours, and to about 0.03 electron. In our tests such counts followed large changes of a gradient, but not always those of about 10%.", "Where the asymmetry is near 1, Vzz's sign and axis say little.", "The remaining notes are on the crystal's structure and ground state.", "Its volume ends 7% smaller than in the measured structure from which it began. The calculation leaves out thermal and zero-point expansion."]}, "run_times": {"this_property": ["r²SCAN+rVV10 single point with electric field gradients (74 atoms, 90 k-points): 40 s on 16 vCPUs (Intel Xeon).", "r²SCAN+rVV10 single point (74 atoms, 90 k-points): 69 s on 16 vCPUs (Intel Xeon).", "Together these used 29 vCPU-minutes."]}}